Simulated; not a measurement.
{"fragment": "HI", "formula": "HI", "covered_by": "Cl*, 6 in the cell, or 6.0 a nm²", "face": "Rh(111)", "about": "Part of a network of reactions for the thermal atomic layer deposition of Rh on itself. The slab was cut from the crystal at rev-vdW-DF2's lattice (a = 3.811 Å), and is 6.6 Å thick, with its lowest 50% of atoms held. In rev-vdW-DF2's tests of this slab with Cl, CO and an adatom, a finer k-mesh than the energies' moved an energy of adsorption by up to 0.01 eV (0.6%), a wider cell (where the site was the same) by 0.04 eV (2.1%), and more held layers by 0.06 eV (3.0%), where the percentages are of those energies' mean size. The clean slab has no moment in rev-vdW-DF2, but r²SCAN+rVV10 has a magnetic state that is 3 meV an atom lower, which isn't used.", "method": "Plane-wave PAW DFT in our DFT code. rev-vdW-DF2 made the structures and vibrations, from starts that learned potentials proposed, and r²SCAN+rVV10, optB88-vdW and RPBE are single points on those structures. optB88-vdW is close kin to rev-vdW-DF2, so their agreement shows little. RPBE has no dispersion, so it binds large fragments too weakly, to the slab and to each other. A star marks what is adsorbed. Energies are electronic, with no zero-point energy unless they say so. PET-MAD ran with D3 dispersion. The slab is Rh64, with its lowest 32 atoms held, in a cell of 1.01 nm² by 22.5 Å, with a dipole correction. Its k-mesh is 2×2 shifted for structures and 3×3 shifted for energies, which are extrapolated from a Gaussian smearing of 0.2 eV. Each energy had a search for lower electronic states. rev-vdW-DF2's also tested for a magnet, and the other methods have spin only where it found one. In a bond or a structure the slab's atoms are marked (s) and the layer's (l), and z is from the slab's highest atom under the layer alone. Atoms count as bonded within 1.22 times the sum of their covalent radii plus 0.1 Å, and hollows of different stacking aren't told apart. Wavenumbers are with the slab held still, so by the reduced mass the stretch of a bond to one of its atoms is too low, by up to about half where that atom is much the lighter. The layer is held still too, so the stretch of a heavy atom's bond to one of its light atoms can be several times too low. The layer's copies are spectators, and whatever the equation names is added to them. Every structure has that same count, which stay whole on the slab but are arranged anew, and its energy is taken against the layer alone, as its own search arranged it, which needn't be the lowest way. What is added can squeeze the spectators into the rest of a small cell, which can cost more than on a wide face at this coverage. Only a metal atom that is added, bare or in a complex, may bond to spectators, and not if one of its ligands is their like. Any other bond to one counts as another species, and so as another step. Whether such a layer would form, or last at a process's temperature, isn't tested here.", "the_layer_alone_in_rev-vdW-DF2": {"copies_by_their_bonds": {"Cl to 3 Rh": 4, "Cl to 2 Rh": 2}}, "known_errors": ["Against 9 binding energies of H, O and small molecules on Ru, Rh and Ir, derived from measurements, the mean absolute error was 0.33 eV (29% of the mean size) in rev-vdW-DF2, 0.49 (43%) in r²SCAN+rVV10, 0.33 (29%) in optB88-vdW and 0.29 (25%) in RPBE. In rev-vdW-DF2, all of them were too strong. RPBE's error is mostly that of NH₃ and two alkanes, which it binds too weakly or not at all. In rev-vdW-DF2, 7 differences between them of over 0.2 eV (0.61 on average) were 25% off, and 100% had the right sign. So rev-vdW-DF2 missed our pass mark (0.2 eV and 25%, with differences under 50% off and 85% right in sign). Trends between faces are barely tested. No measured case had a halogen, a precursor or a large ligand, or was on Mo or a compound.", "That check is of clean faces. Among spectators only two values were checked, water's binding among O on Ru and CO's barrier to burning among O on Rh (with 0.44 of a layer, against the measured 0.5), and the mean absolute error was 0.18 eV (20% of the mean size) in rev-vdW-DF2, 0.33 (37%) in r²SCAN+rVV10, 0.18 (21%) in optB88-vdW and 0.27 (30%) in RPBE. These are too few for a pass.", "A lower arrangement may exist. A fragment that is no step's reactant has seldom had such a start.", "Of 161 random states and tops on covered faces, a search twice as long from another seed found one lower by over 0.1 eV for 29 (18%), by 1.12 eV at most, and only a higher one for 25. It found one for 1 of the 2 that had none.", "In 14 random cases with no spin in the narrower cells, VASP's r²SCAN+rVV10 gave the saddles' heights over their two ends within 0.008 eV of this program's on average (1.0% of their mean size), and 0.04 eV at worst."], "search": "The learned potential PET-MAD relaxed 72 starts, and then 32 changes to the lowest. One more had DFT's state on the clean face, held while the spectators settled. Some were set aside, as it broke up (17 starts); it bonded to a spectator (5 starts). Another learned potential relaxed the lowest again. DFT relaxed 4 of the proposed structures.", "reaction": "HI(g) → HI*", "its_energy_eV": {"covered": {"rev-vdW-DF2": -0.79, "r²SCAN+rVV10": -0.94, "optB88-vdW": -0.83, "RPBE": -0.01, "range": "0.93 eV, 145% of their mean size (0.15 eV without RPBE)", "signs": "too near zero to tell"}, "clean": {"rev-vdW-DF2": -0.76, "r²SCAN+rVV10": -0.9, "optB88-vdW": -0.77, "RPBE": -0.15}}, "rise_from_the_clean_face_eV": {"rev-vdW-DF2": -0.03, "r²SCAN+rVV10": -0.05, "optB88-vdW": -0.07, "RPBE": 0.14, "range": "0.21 eV, of values near zero (0.04 eV without RPBE)", "signs": "differ, but only by RPBE's"}, "in_rev-vdW-DF2": {"bonded": "I to 1 Rh", "bonded_on_the_clean_face": "I to 1 Rh", "bonds_to_the_slab_Å": {"I1–Rh(s)": [2.66]}, "own_bonds_Å": {"I1–H2": 1.68}, "bader_charge_e": 0.24, "bader_charges_e": {"I1": 0.2, "H2": 0.04}, "work_function_eV": {"the_layer_alone": 5.45, "with_it": 5.13}, "wavenumbers_cm-1": "43 56 97 302 482 1751", "to_the_nearest_spectators_Å": ["H2–Cl(l) 2.14", "I1–Cl(l) 3.77", "I1–Cl(l) 3.78"], "structure_Å": "I1 0.00 0.00 2.70; H2 -1.32 1.03 2.84; Rh(s) 0.02 -0.01 0.04; Cl(l) -2.67 2.49 2.04; Cl(l) 3.54 1.09 1.99; Cl(l) -0.80 -3.63 1.98"}, "doubts": ["Some of these results are doubtful; see the notes after them."], "notes_on_the_results": {"doubts": ["In rev-vdW-DF2 1 of 2 starts of HI* on the clean face didn't stay as they were. The lowest of those became H* + I*, 1.99 eV below the given state, which may be short-lived."]}, "run_times": ["a search for a fragment's layers with the learned potential PET-MAD (80 atoms): 1,320 s on 16 vCPUs (AMD EPYC).", "anneals by molecular dynamics, and relaxations with a learned potential, and not DFT (70 atoms): 82 s on one shared H100.", "relaxations with a learned potential, and not DFT, 2 runs (70 to 72 atoms): 1 to 2 s each on one shared H100.", "rev-vdW-DF2 relaxation of a slab in our DFT code, 8 runs (70 to 72 atoms): 43 to 213 s each on 16 vCPUs (AMD EPYC, Intel Xeon).", "rev-vdW-DF2 single point on a slab in our DFT code, with a search for lower electronic states, 3 runs (70 to 72 atoms): 22 to 312 s each on 16 vCPUs (AMD EPYC).", "a search for a fragment's poses with the learned potential PET-MAD (66 atoms): 242 s on 16 vCPUs (AMD EPYC).", "a search for a fragment's poses among spectators with the learned potential PET-MAD (72 atoms): 297 s on 16 vCPUs (AMD EPYC).", "a search for spectators' places around a held fragment with the learned potential PET-MAD (72 atoms): 95 s on 16 vCPUs (AMD EPYC).", "r²SCAN+rVV10 single point on a slab in our DFT code, with a search for lower electronic states, 2 runs (70 to 72 atoms): 106 to 138 s each on 16 vCPUs (AMD EPYC).", "optB88-vdW single point on a slab in our DFT code, with a search for lower electronic states, 2 runs (70 to 72 atoms): 40 to 121 s each on 16 vCPUs (AMD EPYC, Intel Xeon).", "RPBE single point on a slab in our DFT code, with a search for lower electronic states, 2 runs (70 to 72 atoms): 27 to 46 s each on 16 vCPUs (AMD EPYC).", "rev-vdW-DF2 force constants of an adsorbate by finite differences in our DFT code (72 atoms): 151 s on 16 vCPUs (AMD EPYC)."]}